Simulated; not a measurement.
{"formula": "Al2S3", "space_group": "Fddd", "property": "band gap", "method": {"name": "HSE06, without phonons or spin–orbit coupling, but for the values that name the coupling", "program": "dft", "known_error": "In our tests on 150 semiconductors to which it gave 1 to 4 eV, HSE06 missed the measured gap by 0.3 eV on average, and was up to about 1 eV too narrow in ionic ones."}, "notes": ["HSE06's band edges were sought on its k-mesh, at points where the ground state's bands lie at or near their edges, and where its own levels pointed to a narrower gap. So a place that symmetry doesn't fix is usually taken from those bands, and is only rough.", "Coordinates of k are in the reciprocal axes of the conventional cell."], "caution": "The crystal's structure or ground state is in some doubt; see the notes after the results.", "structure": {"origin_choice": 2, "cell": {"a": 6.937, "b": 9.918, "c": 20.822}, "sites": [["Al", "16g", 0.125, 0.125, 0.0473], ["Al", "16g", 0.125, 0.125, 0.3749], ["S", "16e", 0.3725, 0.125, 0.125], ["S", "32h", 0.1178, 0.3625, 0.2049]], "relaxed_in": "r²SCAN", "starting_structure": "a calculated one from the Open Quantum Materials Database"}, "values": {"band_gap_eV": 2.48, "gap_type": "indirect", "valence_top_at": "near k = (0, 0, 0.67)", "conduction_bottom_at": "zone-boundary point k = (0, 1, 0)", "least_direct_gap_eV": 2.69, "least_direct_gap_at": "Γ", "band_gap_with_spin_orbit_eV": 2.48}, "measured": ["Measured on Al2S3 (wurtzite): band gap 4.1 eV (298 K).", "Measured on Al2S3 (P61): band gap 4.1 eV.", "Measured on Al2S3 (α, P61): band gap 4.1 eV (300 K)."], "ground_state": {"method": "r²SCAN", "program": "dft", "energy_above_hull_meV_per_atom": 56, "band_gap_eV": 2.02, "magnetic_order": "none"}, "notes_on_the_results": {"notes": ["Spin–orbit coupling doesn't change the gap in r²SCAN on this structure, and so is taken not to change HSE06's.", "The remaining notes are on the crystal's structure and ground state.", "The crystal lies 56 meV per atom above another structure of this formula, one from the Materials Project in space group I4_1/amd."]}, "run_times": {"this_property": ["HSE06 single point with band energies (20 atoms, 32 k-points, bands at 4 k-points): 35 s on 16 vCPUs (Intel Xeon).", "r²SCAN+SOC single point with band energies (20 atoms, 32 k-points, with a search for the band edges over many further k-points): 37 s on 16 vCPUs (Intel Xeon).", "Together these used 19 vCPU-minutes.", "Of these, the runs added for a study of the band edges with spin–orbit coupling (methods run: r²SCAN+SOC) used 9.9 vCPU-minutes.", "A calculation may also rest on runs that weren't added for it."]}}